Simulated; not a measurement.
{"series": "Groups on a site of Se, in monolayer WSe₂ under 2% biaxial tension", "what_changes": "what is put in", "about": "These values are gathered from the members' own records, and the series may have further members that aren't given here. A pair of members is compared in the methods that have both. The methods disagree on it if two put it in opposite orders, each by more than any stated margin, and it's otherwise too close to tell if one is within that margin. Signs are counted likewise. A percentage is null where the mean size is within the margin. Agreement between methods doesn't show that they're right.", "quantities": [{"quantity": "the neutral defect's formation energy, with every element from its own phase, in eV", "methods_and_checks": ["Plane-wave DFT, of single defects or pairs in free-standing monolayers, in cells of 72 to 252 sites at Γ, with no spin–orbit coupling. Each charge's lowest shape and spin was searched for, and charged cells are corrected to a lone defect. HSE06, r²SCAN+rVV10 and rev-vdW-DF2 are relaxed on their own lattices. The screened hybrid, whose exact exchange follows the sheet's screening, is a single point on HSE06's structure. X_Y is X on a site of Y, v a vacancy, ad an adatom and i an interstitial. The levels missed their lab check, by about 15% of the gap against 12 that were measured on substrates, and ordered those no better than chance. HSE06's type of doping was right in 24 of 26 cases. No formation energy was checked against a measurement."], "members": [{"member": "CH_Se", "note": "A carrier spreads over the cell, so this value depends on the cell's size. In r²SCAN+rVV10 it moves by +0.09 eV from Γ to the zone's boundary.", "HSE06": 2.49, "r²SCAN+rVV10": 2.28, "rev-vdW-DF2": 2.15}, {"member": "NH_Se", "HSE06": 0.21, "r²SCAN+rVV10": -0.07, "rev-vdW-DF2": -0.09}, {"member": "OH_Se", "note": "The defect overlaps its images, so this value depends on the cell's size. In r²SCAN+rVV10 it moves by +0.21 eV from Γ to the zone's boundary. In r²SCAN+rVV10 and rev-vdW-DF2 a carrier spreads over the cell, unlike in HSE06. At the charge 0, r²SCAN+rVV10 has another shape or spin than HSE06, and rev-vdW-DF2 starts from that.", "HSE06": 0.17, "r²SCAN+rVV10": -0.25, "rev-vdW-DF2": -0.23}, {"member": "O₂_Se", "HSE06": -1.3, "r²SCAN+rVV10": -2.21, "rev-vdW-DF2": -2.38}], "agreement": {"margin": 0.1, "all methods": {"on_each_member's_sign": {"agree": 2, "disagree": 1, "too_close_to_tell": 1}, "on_each_pair's_order": {"agree": 5, "disagree": 0, "too_close_to_tell": 1}}, "r²SCAN+rVV10 against HSE06": {"on_each_member's_sign": {"agree": 2, "disagree": 1, "too_close_to_tell": 1}, "on_each_pair's_order": {"agree": 5, "disagree": 0, "too_close_to_tell": 1}, "mean_difference": -0.455, "mean_absolute_difference_as_percent_of_the_mean_size": 43.6, "mean_absolute_difference_in_changes_between_members_as_percent_of_their_mean_size": 19.6}, "rev-vdW-DF2 against HSE06": {"on_each_member's_sign": {"agree": 2, "disagree": 1, "too_close_to_tell": 1}, "on_each_pair's_order": {"agree": 5, "disagree": 0, "too_close_to_tell": 1}, "mean_difference": -0.53, "mean_absolute_difference_as_percent_of_the_mean_size": 50.8, "mean_absolute_difference_in_changes_between_members_as_percent_of_their_mean_size": 21.0}}}, {"quantity": "the (0/-1) level, in eV above the middle of each method's own gap", "methods_and_checks": ["Plane-wave DFT, of single defects or pairs in free-standing monolayers, in cells of 72 to 252 sites at Γ, with no spin–orbit coupling. Each charge's lowest shape and spin was searched for, and charged cells are corrected to a lone defect. HSE06, r²SCAN+rVV10 and rev-vdW-DF2 are relaxed on their own lattices. The screened hybrid, whose exact exchange follows the sheet's screening, is a single point on HSE06's structure. X_Y is X on a site of Y, v a vacancy, ad an adatom and i an interstitial. The levels missed their lab check, by about 15% of the gap against 12 that were measured on substrates, and ordered those no better than chance. HSE06's type of doping was right in 24 of 26 cases. No formation energy was checked against a measurement."], "members": [{"member": "CH_Se", "note": "HSE06's gap is 1.79 eV. A carrier spreads over the cell, so this is a shallow, band-like level whose depth is mostly set by the cell's size, above all in the screened hybrid. In r²SCAN+rVV10 it moves by -0.09 eV from Γ to the zone's boundary.", "HSE06": -0.42, "screened hybrid": -0.37, "r²SCAN+rVV10": -0.3, "rev-vdW-DF2": -0.27}, {"member": "NH_Se", "note": "No such level was found in or near the gap."}, {"member": "OH_Se", "note": "HSE06's gap is 1.79 eV. The defect overlaps its images, so this value depends on the cell's size. In r²SCAN+rVV10 it moves by -0.21 eV from Γ to the zone's boundary. In HSE06 at the charge -1 the group has parted, so this level includes breaking its bond. In r²SCAN+rVV10, rev-vdW-DF2 and r²SCAN+rVV10 with spin–orbit coupling a carrier spreads over the cell, unlike in HSE06. At the charge 0, r²SCAN+rVV10 has another shape or spin than HSE06, and rev-vdW-DF2 starts from that.", "HSE06": 1.02, "screened hybrid": 0.98, "r²SCAN+rVV10": 0.97, "rev-vdW-DF2": 0.79}, {"member": "O₂_Se", "note": "No such level was found in or near the gap."}], "agreement": {"margin": 0.1, "all methods": {"on_each_member's_sign": {"agree": 2, "disagree": 0}, "on_each_pair's_order": {"agree": 1, "disagree": 0}}, "screened hybrid against HSE06": {"on_each_member's_sign": {"agree": 2, "disagree": 0}, "on_each_pair's_order": {"agree": 1, "disagree": 0}, "mean_difference": 0.005, "mean_absolute_difference_as_percent_of_the_mean_size": 6.3, "mean_absolute_difference_in_changes_between_members_as_percent_of_their_mean_size": 6.3}, "r²SCAN+rVV10 against HSE06": {"on_each_member's_sign": {"agree": 2, "disagree": 0}, "on_each_pair's_order": {"agree": 1, "disagree": 0}, "mean_difference": 0.035, "mean_absolute_difference_as_percent_of_the_mean_size": 11.8, "mean_absolute_difference_in_changes_between_members_as_percent_of_their_mean_size": 11.8}, "rev-vdW-DF2 against HSE06": {"on_each_member's_sign": {"agree": 2, "disagree": 0}, "on_each_pair's_order": {"agree": 1, "disagree": 0}, "mean_difference": -0.04, "mean_absolute_difference_as_percent_of_the_mean_size": 26.4, "mean_absolute_difference_in_changes_between_members_as_percent_of_their_mean_size": 26.4}}}]}